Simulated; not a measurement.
{"formula": "LiAuCm4O8", "space_group": "Cmmm", "property": "Mössbauer parameters", "of": {"nucleus": "197Au"}, "method": {"name": "r²SCAN", "program": "dft", "known_error": "Those of linear gold(I) were 11 to 38% too small, and those of square-planar gold(III) up to 1.9 mm/s off, most of all where the measured one is near zero. These runs use the DFT code's usual PAW data, as the ground state did."}, "notes": ["The hyperfine field rests on the calculated magnetic order, leaves out its orbital and dipolar parts, which can be as large, and isn't given as a value. It has hardly been tested at this nucleus, and may be several times off.", "Spin–orbit coupling is left out, which can move the gradients at and beside Au and Cm. In our tests it moved some heavy elements' by next to nothing, and Bi's in Bi₂Se₃ by over half.", "The gradients are those of the magnetic state, whose order, uneven filling of the orbitals or slight distortion can give a site a gradient or an asymmetry that the structure's symmetry forbids.", "The remaining notes are on the crystal's structure and ground state.", "Nearly all the compounds of Cm from which the hull is built are copies of like elements' compounds, so a missing competing phase is likelier than usual.", "The gap in r²SCAN is typically 20 to 30% too narrow, by our tests.", "With spin–orbit coupling a gap in r²SCAN is usually too narrow, so it needn't be nearer the real one than the gap without.", "r²SCAN can choose the wrong magnetic order, or give one to a crystal that really has none."], "values": {"sites": {"Au": {"isomer_shift_mm_per_s": null, "quadrupole_splitting_mm_per_s": 2.59, "Vzz_1e21_V_per_m2": 24.4, "asymmetry": 0.0, "Vzz_axis": "along b", "contact_hyperfine_field_T": null}}}, "structure": {"cell": {"a": 5.638, "b": 12.073, "c": 5.638}, "sites": [["Li", "2a", 0, 0, 0], ["Au", "2c", 0.5, 0, 0.5], ["Cm", "4i", 0, 0.3502, 0], ["Cm", "4j", 0, 0.1503, 0.5], ["O", "8m", 0.25, 0.25, 0.2494], ["O", "8o", 0.2493, 0, 0.2495]], "relaxed_in": "r²SCAN", "starting_structure": "a guess, made by putting other elements into another crystal's structure, with its cell estimated from like compounds, by learned potentials and a fit to DFT's volumes"}, "ground_state": {"method": "r²SCAN", "program": "dft", "energy_above_hull_meV_per_atom": 10, "magnetic_order": "antiferromagnetic"}, "notes_on_the_results": {"notes": ["The parameters are for atoms at rest. Velocities are for the γ ray of 77.3 keV. The splitting has the sign of eQVzz, for the ground level's tabulated quadrupole moment Q of +547 mb (Stone, IAEA, INDC(NDS)-0833, 2021).", "At Au the isomer shift comes out as +2.29 mm/s.", "At Au the calculation gives a contact hyperfine field of zero.", "By Löwdin's projections in the DFT code, Au's d orbitals hold 9.00 electrons, and dxy + dx²−y² − (dxz + dyz)/2 − dz² is −0.61, with z along the axis of Vzz. These counts move charge from anions to cations, so they compare only between sites with like neighbours, and to about 0.03 electron. A positive imbalance makes Vzz more positive, but uneven p orbitals, which aren't counted, often outweigh it.", "The isomer shift is against a source in Pt, from the density at the nucleus by a straight line that is fitted to the measured shifts of 12 sites. It misses those by nearly a fifth of their range, so the shift isn't given as a value."]}, "run_times": {"this_property": ["r²SCAN single point with electric field gradients (14 atoms, 200 k-points, spin-polarised): 2.9 min on 4 vCPUs (Intel Xeon).", "r²SCAN single point (14 atoms, 200 k-points, spin-polarised): 65 s on 16 vCPUs (Intel Xeon).", "Together these used 29 vCPU-minutes."]}}